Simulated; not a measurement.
{"formula": "Li2MnIrO6", "space_group": "C2", "property": "relaxed structure and formation energy", "method": {"name": "r²SCAN+U (U = 1.7 eV on Mn)", "program": "dft", "known_error": "On oxides and halides with a U in our tests, it missed measured formation enthalpies by 0.03 eV per atom and volumes by 1% on average. Its competing phases and elements may have used any of our builds. Put on one zero, their energies agreed within 0.13 meV per atom in nine of ten, but about one magnetic run in fifty ended in another state."}, "notes": ["A learned potential took the relaxation's first steps, and DFT finished it. No distortion of lower symmetry was looked for, except any that an order of spins or orbitals brings, so the crystal may be unstable against one.", "The values with spin–orbit coupling rest on a further run, with no atom moved and the spins started along c. All the others leave it out.", "The hull is built from a list of measured and predicted phases of these elements, in the same method. Most of those were relaxed by a learned potential and then loosely by DFT, which in a few left the potential's cell as it was.", "The energies of the metals with a U, and of O₂, F₂ and Cl₂, each have a shift that is fitted to measured formation enthalpies.", "A label such as Li1 counts that element's sites, in the structure's order.", "The formation energy is relative to bcc Li, Mn's fitted energy, fcc Ir and O₂'s fitted energy.", "Its gap is called direct or indirect in the zone of the magnetic cell, which is twice as large as the crystal's primitive cell and folds its bands.", "With spin–orbit coupling a gap in r²SCAN+U is usually too narrow, so it needn't be nearer the real one than the gap without.", "The magnetic orders were compared without spin–orbit coupling, which is strong on Ir, and can change which is lowest.", "r²SCAN+U can choose the wrong magnetic order, or give one to a crystal that really has none."], "caution": "Some of these results are doubtful; see the notes after them.", "structure": {"cell": {"a": 5.124, "b": 8.545, "c": 5.159, "beta": 112.05}, "sites": [["Li", "2a", 0, 0, 0], ["Li", "2a", 0, 0.3665, 0], ["Mn", "2b", 0, 0.5397, 0.5], ["Ir", "2b", 0, 0.1992, 0.5], ["O", "4c", 0.2028, 0.3743, 0.7294], ["O", "4c", 0.2235, 0.1824, 0.2737], ["O", "4c", 0.2301, 0.5487, 0.2829]], "relaxed_in": "r²SCAN+U (U = 1.7 eV on Mn)", "before_relaxation": {"source": "a calculated one from the Open Quantum Materials Database", "space_group": "C2", "cell": {"a": 5.068, "b": 8.561, "c": 5.057, "beta": 110.89}, "sites": [["Li", "2a", 0, 0, 0], ["Li", "2a", 0, 0.3616, 0], ["Mn", "2b", 0, 0.534, 0.5], ["Ir", "2b", 0, 0.1941, 0.5], ["O", "4c", 0.2117, 0.368, 0.7307], ["O", "4c", 0.23, 0.1815, 0.265], ["O", "4c", 0.2378, 0.5397, 0.2739]]}}, "values": {"formation_energy_eV_per_atom": -1.561, "energy_above_hull_meV_per_atom": 82, "band_gap_eV": 0.66, "gap_is_direct": false, "least_direct_gap_eV": 0.78, "density_g_per_cm3": 5.66, "volume_Å3_per_atom": 10.47, "magnetic_order": "antiferromagnetic", "kind_of_order_is_decided_in_this_method": true, "net_moment_μB_per_formula_unit": 0.0, "formation_energy_with_spin_orbit_eV_per_atom": -1.57, "band_gap_with_spin_orbit_eV": 0.54, "dimensions_of_bonding": 3, "is_polar": true, "nearest_neighbours_Å": {"Mn–O": 1.89, "Ir–O": 1.91, "Li–O": 1.96}, "neighbours": {"Li1": "6 O (2 at 1.96, 2 at 2.13 and 2 at 2.39 Å) [LiO₆ octahedron, uneven bonds, angles 76 to 113°]", "Li2": "6 O (2 at 2.03, 2 at 2.14 and 2 at 2.16 Å) [LiO₆ octahedron, angles 79 to 101°]", "Mn": "6 O (2 at 1.89, 2 at 1.90 and 2 at 1.91 Å) [MnO₆ octahedron, angles 82 to 100°]", "Ir": "6 O (2 at 1.91, 2 at 1.92 and 2 at 1.95 Å) [IrO₆ octahedron, angles 80 to 97°]", "O1 and O2": "1 Mn at 1.89 to 1.90 Å, 1 Ir at 1.92 to 1.95 Å and 2 Li at 1.96 to 2.14 Å", "O3": "1 Mn at 1.91 Å, 1 Ir at 1.91 Å (Mn–O–Ir 99°) and 2 Li at 2.16 and 2.39 Å"}, "shortest_distances_of_other_pairs_Å": {"Li–Li": 2.8, "Li–Mn": 2.89, "Mn–Ir": 2.9, "Li–Ir": 2.95}, "lowest_mixture_of_other_formulas": [{"formula": "Li2MnO3", "space_group": "C2/m", "share_of_atoms": 0.433, "formation_energy_eV_per_atom": -2.198, "structure_is_from": "the Materials Project"}, {"formula": "LiIr3O8", "space_group": "P2_1/c", "share_of_atoms": 0.4, "formation_energy_eV_per_atom": -1.123, "structure_is_by_analogy": true}, {"formula": "Li4Mn5O12", "space_group": "C2/c", "share_of_atoms": 0.117, "formation_energy_eV_per_atom": -2.07, "structure_is_from": "the Materials Project"}, {"formula": "O2", "share_of_atoms": 0.05}], "energy_above_that_mixture_meV_per_atom": 82}, "notes_on_the_results": {"notes": ["Through its 6 O, each Li shares edges with 3 Li, 2 Mn and 2 Ir, and corners with 2 Mn and 2 Ir. Through its 6 O, Mn shares edges with 4 Li and 3 Ir, and corners with 4 Li. Through its 6 O, Ir shares edges with 4 Li and 3 Mn, and corners with 4 Li.", "Another structure of this formula, one from OQMD in space group C2 too but with its atoms arranged differently, lies 6 meV per atom below the crystal. That structure has a formation energy of −1.568 eV per atom and 10.4 Å³ per atom, and is listed with 10 atoms in its primitive cell. On its own mesh of k-points, that structure's gap is 0.7 eV in r²SCAN+U (a full calculation may find another magnetic order, and a gap that differs by about 1 eV).", "Occupations of the d shells' natural orbitals, out of 1 for each spin, with U = 1.7 eV on Mn: Mn, majority 0.99 × 2, 0.98, 0.50 × 2 and minority 0.32 × 2, 0.15, 0.14, 0.11.", "The crystal has moments on Ir, which has no U, and in our tests on such compounds the gap in r²SCAN+U was typically a third of HSE06's."]}, "run_times": {"relaxation_and_ground_state": ["The learned potential PET-OMat, first guess at the structure, which DFT may not use (10 atoms): 9 s on 4 vCPUs (Intel Xeon).", "r²SCAN+U single point, 20 runs: from 6 s (10 atoms, 5×5×5 k-mesh, light settings) to 31 s (10 atoms, 84 k-points, spin-polarised) on 4 vCPUs (Intel Xeon), summing to 7.6 min.", "r²SCAN+U single point, 15 runs (spin-polarised): from 6 s (20 atoms, 72 k-points, light settings) to 29 s (20 atoms, 225 k-points) on 16 vCPUs, summing to 3.4 min.", "r²SCAN+U search for the lowest filling of the orbitals (10 atoms, 3×3×3 k-mesh, spin-polarised, light settings): 49 s on 4 vCPUs (Intel Xeon).", "r²SCAN+U relaxation, 3 runs (spin-polarised): from 14 s (10 atoms, 180 k-points, 8 steps) to 25 s (20 atoms, 108 k-points, 6 steps) on 16 vCPUs (Intel Xeon), summing to 55 s.", "r²SCAN+U single point with band energies, 4 runs (20 atoms, spin-polarised): from 16 s (60 k-points, bands at 14 k-points) to 74 s (225 k-points, bands at 205 k-points) on 16 vCPUs (Intel Xeon), summing to 3.3 min.", "r²SCAN+U+SOC single point with band energies, 2 runs (20 atoms, 60 k-points): 24 s (bands at 14 k-points) and 43 s (with a search for the band edges over many further k-points) on 16 vCPUs (Intel Xeon).", "Together these used 2.9 vCPU-hours."]}}